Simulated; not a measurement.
{"film": "amorphous In–Sn–Zn oxide (In:Sn:Zn = 4:1:1)", "defect": "an oxygen vacancy", "series": "Oxygen vacancies in amorphous In–Sn–Zn oxide (In:Sn:Zn = 4:1:1), from site to site", "method": "Plane-wave PAW DFT in our DFT code, at the one k-point (¼, ¼, ¼) and at the film's own fixed lattice. r²SCAN found the structures, with the middle of a smooth cutoff at 330 eV in the searches and then at 540 eV. HSE06, DD-PBE0 and HISS are single points at those structures, at 510 eV. DD-PBE0 has 1/ε∞ = 0.248 of exact exchange, by the film's calculated ε∞, and HISS is a double range-separated hybrid. An even number of electrons was relaxed without spin, and then tested for a lower magnetic state in r²SCAN, but in the hybrids only at saddles with a narrow gap. \"HSE06, relaxed\" is no single point, but has each structure converged again in HSE06. At each charge DFT relaxed starting structures about the site, and for a full shell that stayed there a learned potential proposed more. The lowest form at the site was taken, which needn't be the lowest in the cell. Where hops were searched, it then settled, step by step, into any lower minimum that it reaches with its electrons kept, either over less than 0.2 eV or, if that minimum is no hop away, by a way no higher than its lowest hop. Values are for the settled form unless they say otherwise. A vacancy lies at that O site of the perfect film which is left over when all O are matched to those by the least movement, so it can move while trapped electrons stay on some of the same metals. An ionised one often settles at another site, and its main level then includes that move. Annealing, which wasn't done, would let an ionised one find lower sites and the glass close up further about it, and so raise its levels. Where no other start held two electrons, some moved metals or an O by 1 to 3 Å to make room for them, and how fast such a form arises is unknown. A formation energy has the Fermi level at the conduction edge, counts O from ½O₂ and H from ½H₂ at rest, and has Kumagai and Oba's correction for a charge's images. A level (q/q′) is the Fermi level at which those charges tie. Levels are counted from the same method's conduction edge in the perfect cell, with its atoms at rest, so a negative one is in the gap and a positive one in the band. That edge is at Γ, from a 2×2×2 mesh. Electrons that spread over more than a quarter of the atoms are the band's, and give no value. Atoms' shares and charges, lengths and harmonic wavenumbers are r²SCAN's. A free energy adds the ideal gas and three modes for each atom that comes or goes, and no other change in the film's vibrations or edges. To see whether the glass itself had relaxed, each full shell's form was undone, with any missing O put back in the best of up to 25 holes. A form one hop away wasn't, and may include such a gain. It's the end of one of the lowest few hops, and others may end lower. A metal counts as bonded to O and to H within 2.65 and 2.45 Å for In, 2.6 and 2.35 Å for Sn and 2.5 and 2.25 Å for Zn. A bond to O is broken or made if it passes that by 0.15 Å on both sides. Coordinates are in Å from the O, the vacant site, the H or the middle of two H.", "film's_making": "The film is modelled by 6 cubic and periodic cells of 150 atoms, with no surface and no hydrogen of their own. They're fully oxidised (In at +3, Sn at +4, Zn at +2), so no cation dopes them, and they have no carriers. A learned potential cooled each from a melt, at 30 K/ps from 1,900 to 700 K, at no pressure. Its cations began mixed at random, and cells so small can't show whether they would separate. r²SCAN relaxed the cells to zero pressure, though a cube keeps a shear stress, mostly of 1 to 2 GPa, and aged them: it put a vacancy (neutral, and +2) or a proton at each O, or a hydride beside each metal atom, relaxed, undid that and relaxed again, and kept forms that were over 0.04 eV lower with no O–O or metal–metal bond. A wider search can still find lower ones. A sputtered or ALD film isn't made so, and its structure may differ.", "known_errors": "A random sample of defects was repeated, across some tens of amorphous oxides of In or Sn with various other cations. At the same structures, 34 r²SCAN levels differed in VASP by 0.03 eV, and 70 formation energies by 0.05 (root mean squares; 2 and 4% of the gap). From each method's conduction edge, 136 levels lay on average 0.53 eV higher in r²SCAN than in the RPA with G₀W₀'s edge, and 0.38 higher in HSE06 (20 and 14% of G₀W₀'s gap). DD-PBE0's and HISS's differed from the RPA's by 2 and 4% of it (root mean squares), though their gaps are 19 and 23% wider. None of those was a one-electron level, or that of a hydroxyl's own search. The following tests are of the same methods in amorphous In–Ga–Zn oxides, and not in this film. At 34 sites r²SCAN's search was repeated with twice the effort and another seed. Of their 60 forms, 49 kept their energy within 0.05 eV. Seven came out lower, by up to 0.4 eV (about 30% of r²SCAN's gap), and four higher, by up to 0.75. Forms in five compositions were relaxed again in cells eight times as large, in r²SCAN at the lower cutoff and with no new search. Some bare vacancies then gave their electrons to the band, and fell by 0.4 to 1.5 eV (30% of r²SCAN's gap or more), so the small cell can hold forms that a film wouldn't. They were all three neutral ones whose filled level lay within 0.3 eV of the conduction edge, three of 13 from there to 0.7, and seven of nine at +1 within 0.6, but none of 13 deeper forms. With electrons kept at the defect, 39 levels moved by 0.05 eV (root mean square; 4% of that gap), and 81 formation energies by 0.06, but 20 others, in which more than five atoms move over 0.5 Å, by 0.18 (15%). Where the ionised vacancy barely stays at its site, how far it settles depends on the search. ", "lab_check": "Nothing that this method gives for defects in this film has been checked against measurements. Against six measured amorphous oxides with Sn or Mg, HSE06's gaps were on average 31% too narrow, and HISS's and DD-PBE0's 12 and 15% off (root mean squares). What follows is of the same method in oxides of In, Ga and Zn alone. We found no measured thermodynamic level or formation energy of this defect in an amorphous film, so those and their trends with composition are unchecked. In crystalline ZnO, each method makes the vacancy deep, with no stable +1 charge, as is observed. Its filled level's depth there was 32% (1.0 eV) less than its absorption peak's energy in HSE06, which misses our bar of 0.8 eV, and 9 to 11% less in DD-PBE0 and HISS. With no bar set, 53 neutral vacancies' filled levels in amorphous InGaZnO₄ were compared with the mean optical depths of states in two sorts of transistor, which were put down to vacancies only by comparison with DFT. On average HSE06's were 17 and 31% too shallow, DD-PBE0's 36 and 13% too deep, and HISS's within 15%. HSE06's gap of amorphous InGaZnO₄ is 21% under measured ones, and DD-PBE0's and HISS's are 8 to 9% over.", "cell": {"atoms": "In40 Sn10 Zn10 O90", "side_Å": 12.47, "film's_density_g/cm³": 6.72}, "site": "cell 2, site 108 (InSnZn), an O that was chosen at random, apart from its cell's others", "that_O_in_the_perfect_film": {"its_metals_(and_how_many_O_each_has)": "Zn at 1.87 Å (4 O), Sn at 2.00 Å (6 O), In at 2.15 Å (6 O)", "Bader_charge_e": -1.28, "electron's_potential_energy_over_the_mean_at_O_eV": 0.04, "atoms_within_3.5_Å_xyz": "O 0.00 0.00 0.00; Zn -0.75 1.66 -0.41; Sn -0.94 -1.74 -0.33; In 2.12 0.20 0.26; O -2.32 -0.57 -1.68; O 0.11 -2.70 1.21; O -2.60 -1.22 0.84; O 2.16 0.46 -2.06; O 1.96 -0.86 2.22; O 2.15 2.19 0.75; O 0.23 -2.60 -1.78; O -0.63 1.85 -2.52; O 2.74 -1.69 -0.53; O 0.13 1.59 2.85; O -0.06 3.45 -0.39"}, "cell's_gap_eV": {"r²SCAN": 0.93, "HSE06": 1.94, "DD-PBE0": 2.61, "HISS": 2.82, "HSE06, relaxed": 2.02}, "calculated_static_permittivity_in_the_correction": 15.4, "charges": [{"charge": "+2", "starting_structures": "30, of which 4 went to another place or bonding", "film's_change": {"furthest_move": "O by 1.54 Å", "move_over_0.5_Å": "10 O, 1 Zn, 1 Sn and 2 In", "bonds_broken": "5 In–O, 2 Sn–O and 3 Zn–O", "bonds_made": "3 In–O, 3 Sn–O and 2 Zn–O"}, "atoms_within_3.5_Å_xyz": "O 1.21 -1.35 -0.51; Sn -0.86 -1.94 -0.40; Zn -0.57 2.06 -0.38; In 2.24 0.34 0.11; O 1.24 2.03 0.25; O -2.06 -0.71 -1.62; O -2.42 -1.23 0.89; O 0.01 -2.63 1.38; O -0.50 1.74 -2.37; O 2.05 -0.75 2.13; O 2.34 0.41 -2.15; O -2.51 2.00 -0.67; O 0.18 1.74 2.97", "formation_energy_eV": {"r²SCAN": 2.85, "HSE06": 2.85, "DD-PBE0": 3.46, "HISS": 3.9, "HSE06, relaxed": 2.88}, "of_which_the_images'_correction_in_r²SCAN_eV": 0.3, "a_lower_form_one_hop_away": {"hop": "the vacancy moves", "barrier_in_r²SCAN_eV": 1.02, "formation_energy_eV": {"r²SCAN": 1.59, "HSE06": 1.65, "DD-PBE0": 2.25, "HISS": 2.73, "HSE06, relaxed": 1.7}}}, {"charge": "+1", "starting_structures": "6, of which 1 gave electrons to the conduction band", "trapped_electrons": {"of_the_highest_filled_level": "Sn with 5 O has 23% (and gains 0.45 e)"}, "film's_change": {"furthest_move": "O by 1.13 Å", "move_over_0.5_Å": "2 O, 1 Sn and 2 In", "bonds_broken": "4 In–O and 1 Sn–O", "bonds_made": "3 In–O, 2 Sn–O and 1 Zn–O"}, "trapped_electrons'_Kohn–Sham_level_eV": {"r²SCAN": -0.01, "HSE06": -0.33, "DD-PBE0": -0.94, "HISS": -0.76, "HSE06, relaxed": -0.51}, "formation_energy_eV": {"r²SCAN": 3.64, "HSE06": 3.55, "DD-PBE0": 3.88, "HISS": 4.34, "HSE06, relaxed": 3.57}, "of_which_the_images'_correction_in_r²SCAN_eV": 0.1}, {"charge": "0", "starting_structures": "29, of which 5 gave electrons to the conduction band", "trapped_electrons": {"of_the_highest_filled_level": "Sn with 5 O has 26% (and gains 0.94 e), Zn with 3 O has 10% (and gains 0.16 e)", "closest_of_those_metals": "Sn–Zn at 3.40 Å, against 3.41 in the perfect film"}, "film's_change": {"furthest_move": "Zn by 1.20 Å", "move_over_0.5_Å": "1 Zn and 1 Sn", "bonds_broken": "1 Sn–O and 2 Zn–O", "bonds_made": "2 Sn–O and 2 Zn–O"}, "atoms_within_3.5_Å_xyz": "Sn -0.74 -1.48 -0.19; Zn -0.01 1.76 0.57; In 2.47 0.13 0.11; O 1.93 2.01 0.43; O -2.40 -0.45 -1.67; O -2.61 -1.11 0.89; O 0.21 -2.67 1.35; O 2.00 -0.77 2.14; O 2.17 0.34 -2.14; O 0.34 -2.59 -1.74; O -0.65 1.84 -2.50; O 0.05 1.93 2.54; O 2.88 -1.79 -0.54", "trapped_electrons'_Kohn–Sham_level_eV": {"r²SCAN": -0.4, "HSE06": -0.91, "DD-PBE0": -1.54, "HISS": -1.4, "HSE06, relaxed": -1.0}, "formation_energy_eV": {"r²SCAN": 3.72, "HSE06": 3.48, "DD-PBE0": 3.5, "HISS": 3.91, "HSE06, relaxed": 3.46}}], "level_(+2/0)_from_the_conduction_edge_eV": {"r²SCAN": 0.43, "HSE06": 0.31, "DD-PBE0": 0.02, "HISS": 0.0, "HSE06, relaxed": 0.29}, "that_level_with_the_lower_forms_one_hop_away_eV": {"r²SCAN": 1.07, "HSE06": 0.91, "DD-PBE0": 0.62, "HISS": 0.59, "HSE06, relaxed": 0.88}, "stable_charge_at_the_conduction_edge,_before_any_hop": {"r²SCAN": "+2", "HSE06": "+2", "DD-PBE0": "+2", "HISS": "+2", "HSE06, relaxed": "+2"}, "those_methods_agree_on_it": true, "levels_with_every_charge_at_the_chosen_site_eV": {"(+2/+1)": {"r²SCAN": 0.79, "HSE06": 0.7, "DD-PBE0": 0.42, "HISS": 0.43, "HSE06, relaxed": 0.69}, "(+1/0)": {"r²SCAN": 0.08, "HSE06": -0.08, "DD-PBE0": -0.39, "HISS": -0.43, "HSE06, relaxed": -0.11}}, "correlation_energy_U_there,_the_second_electron's_level_less_the_first's_eV": {"r²SCAN": -0.71, "HSE06": -0.78, "DD-PBE0": -0.81, "HISS": -0.86, "HSE06, relaxed": -0.8}, "notes": ["At charge +2, the film doesn't go back once the defect is undone, but in r²SCAN stays 0.08 eV over where it began.", "At charge +1, in r²SCAN, HSE06 and relaxed HSE06, the highest filled level lies over the conduction edge or within 0.6 eV of it, so in a larger cell the band may take its electrons.", "At charge 0, the film doesn't go back once the defect is undone, but in r²SCAN stays 0.18 eV over where it began."], "note_on_the_runs": "A run of rough relaxations has up to four, with the time of all and the steps of the longest.", "run_times": ["rough r²SCAN relaxations of a search, in our DFT code, 44 runs (149 to 150 atoms): 57 to 1,476 s each on 4 vCPUs (AMD EPYC, AMD EPYC 9755, Intel Xeon).", "relaxations with a learned potential, and not DFT, 2 runs (149 atoms): 7 to 10 s each on one shared H100.", "r²SCAN relaxation and single point, in our DFT code, 6 runs (149 to 150 atoms): 188 to 545 s each on 8 vCPUs (AMD EPYC 9755, Intel Xeon).", "single points in HSE06, DD-PBE0, HISS, with the search for lower states, in our DFT code, 4 runs (149 to 150 atoms): 36 to 168 s each on one H100.", "HSE06 relaxation and single point, in our DFT code, 4 runs (149 to 150 atoms): 21 to 44 s each on one H100.", "the molecule O₂ in each method, in our DFT code (2 atoms): 44 s on one H200.", "r²SCAN force constants by finite differences, in our DFT code (150 atoms): 238 s on 8 vCPUs (AMD EPYC 9755).", "single points in r²SCAN, HSE06, DD-PBE0, HISS, with the search for lower states, in our DFT code (150 atoms): 122 s on one H100.", "single points in HSE06, with the search for lower states, in our DFT code (150 atoms): 40 s on one H100."]}